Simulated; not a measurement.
{"formula": "ScNbRh2Bi2", "space_group": "Pmn2_1", "property": "spin–orbit splittings at the band edges", "method": {"name": "r²SCAN with spin–orbit coupling", "program": "dft", "known_error": "In our tests on 11 semiconductors with no atom heavier than tellurium, r²SCAN's split-off energies were typically 5% under the measured ones (in Carrier and Wei, arXiv:cond-mat/0403409), while its gaps are usually too narrow, and its spin splittings have had only one test against measurement (Sakano et al., arXiv:1205.3005)."}, "notes": ["The bands, and so the gap, were made self-consistent with spin–orbit coupling, with no atom moved.", "Coordinates of k are in the reciprocal axes of the conventional cell."], "caution": "Some of these results are doubtful; see the notes after them.", "values": {"r²SCAN_gap_without_the_coupling_eV": 0.61, "r²SCAN_gap_with_the_coupling_eV": 0.57, "valence_top_at": "near k = (0.01, 0, 0)", "conduction_bottom_at": "near k = (0.45, 0, 0)", "valence_spin_splitting_meV": 14, "valence_spin_splitting_coefficient_α_eV_Å": 0.49, "conduction_spin_splitting_meV": 60, "conduction_spin_splitting_coefficient_α_eV_Å": 0.7}, "structure": {"cell": {"a": 4.485, "b": 8.958, "c": 6.336}, "sites": [["Sc", "2a", 0, 0.1241, 0], ["Nb", "2a", 0, 0.6238, 0.0224], ["Rh", "2a", 0, 0.3874, 0.28], ["Rh", "2a", 0, 0.8593, 0.2446], ["Bi", "2a", 0, 0.12, 0.4971], ["Bi", "2a", 0, 0.6309, 0.5289]], "relaxed_in": "r²SCAN", "starting_structure": "a calculated one from the Open Quantum Materials Database"}, "ground_state": {"method": "r²SCAN", "program": "dft", "energy_above_hull_meV_per_atom": 0, "magnetic_order": "none"}, "notes_on_the_results": {"notes": ["In so narrow a gap the coupling may have inverted the bands, which this calculation doesn't check.", "Without the coupling, the valence edge at Γ has three levels within 279 meV. With it, the second pair of levels there lies 236 meV lower than the first, and the third 409 meV lower. The closest fit to one threefold level has a split-off energy of 222 meV. That doesn't count as a value, since without the coupling another level lies 580 meV lower, and the coupling here may be strong enough to mingle the two.", "Without the coupling, the conduction edge isn't a threefold level that lies clear of the other bands, so it gets no split-off energy.", "Spins at the valence edge: the band's two branches lie 14 meV apart. The edge lies 0.015 Å⁻¹ from Γ, where time reversal makes them meet, and 4.2 meV higher than the band there. Near Γ they part by 2αk, with a linear coefficient α of 0.49 eV Å along [1 0 0] and next to nothing across it. The spins keep mostly to one axis, along [0 1 0]. Their component along it makes up 100% of their squared length, with each direction of k weighted by its splitting squared. Rashba's pattern makes up 44% of the spins' squared length, with the same weights.", "Spins at the conduction edge: the band's two branches lie 60 meV apart. The edge lies 0.073 Å⁻¹ from the zone-boundary point k = (0.5, 0, 0), where time reversal makes them meet, and 26 meV lower than the band there. Near that point they part by 2αk, with a linear coefficient α of 0.70 eV Å along [1 0 0] and next to nothing across it. The spins keep mostly to one axis, along [0 1 0]. Their component along it makes up 100% of their squared length, with each direction of k weighted by its splitting squared. Rashba's pattern makes up 50% of the spins' squared length, with the same weights.", "The remaining notes are on the crystal's structure and ground state.", "Spin–orbit coupling narrows the gap in r²SCAN little, if at all. In our tests on such compounds of Pb, Bi or Po, that gap was typically 20 to 30% narrower than HSE06's, which may itself be too wide."]}, "run_times": {"this_property": ["r²SCAN+SOC single point with band energies (12 atoms, 60 k-points, with a search for the band edges over many further k-points): 74 s on 16 vCPUs (AMD EPYC)."]}}